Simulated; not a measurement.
{"formula": "ZrS2", "space_group": "P-3m1", "property": "relaxed structure and ground state", "method": {"name": "PBEsol", "program": "dft", "in_general": "The crystal is relaxed with density functional theory in a plane-wave PAW code, using PBEsol, a GGA functional, with spin. DFT starts from a learned potential's guess (PET-MAD or PET-OMat) where that lies near the starting structure, and from the starting structure too where the guess goes far. A few collinear magnetic orders are tried wherever a moment survives, and the relaxation keeps the starting symmetry unless such an order lowers it. All this is at 0 K, for perfectly ordered crystals, without zero-point energy, spin–orbit coupling, a Hubbard U or long-range dispersion forces."}, "values": {"volume_Å3_per_atom": 22.36, "density_g_per_cm3": 3.85, "formation_energy_eV_per_atom": -1.579, "band_gap_eV": 0.77, "least_direct_gap_eV": 1.54, "magnetic_order": "none"}, "structure": {"cell": {"a": 3.628, "c": 5.886}, "sites": [["Zr", "1a", 0, 0, 0], ["S", "2d", "1/3", "2/3", 0.2468]], "relaxed_in": "PBEsol", "starting_structure": "a calculated one from the Materials Project", "before_relaxation": {"space_group": "P-3m1", "cell": {"a": 3.691, "c": 6.041}, "sites": [["Zr", "1a", 0, 0, 0], ["S", "2d", "1/3", "2/3", 0.2379]]}}, "notes_on_the_results": {"notes": ["Relaxed ZrS₂: space group P-3m1, 3 atoms in the primitive cell, 22.36 Å³ per atom, 3.85 g/cm³", "Neighbours: Zr has 6 S at 2.55 Å [ZrS₆ octahedron]. S has 3 Zr at 2.55 Å. The shortest Zr–Zr distance is 3.63 Å.", "The strongest bonds, judged by their lengths, form layers, and the shortest contact between those is S–S at 3.64 Å.", "Formation energy: −1.579 eV per atom, from hcp Zr (space group P6_3/mmc) and orthorhombic S₈ (space group Fddd).", "Magnetism: no moments survive from a start with parallel spins.", "Band gap (PBEsol): 0.77 eV, indirect, from a point near k = (0.07, 0.04, 0) to L. The least direct gap is 1.54 eV, at Γ. Here k is in the reciprocal axes of the conventional cell."]}, "run_times": {"this_calculation": ["PBEsol single point, 2 runs (3 atoms): 2 s (144 k-points, spin-polarised) and 3 s (800 k-points) on 4 vCPUs (Intel Xeon).", "PBEsol relaxation, 3 runs (3 atoms): from 5 s (144 k-points, 8 steps) to 9 s (700 k-points, 5 steps) on 4 vCPUs (Intel Xeon), summing to 20 s.", "PBEsol single point with band energies, 3 runs (3 atoms, 450 k-points): from 1 s (bands at 53 k-points) to 3 s (bands at 15 k-points) on 4 vCPUs, summing to 7 s.", "Together these used 2.1 vCPU-minutes."]}}